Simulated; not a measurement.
{"formula": "CoSi2", "space_group": "Fm-3m", "property": "barrier to an atom's migration", "of": {"atom": "Si", "mechanism": "interstitial", "path": "the easiest"}, "method": {"name": "r²SCAN in a supercell, on paths from nudged elastic bands in the learned potential PET-MAD", "program": "The DFT code, with UPET 0.3.1 and ASE 3.30 for the paths"}, "notes": ["The barrier is the least energy, above the lowest form of one isolated interstitial, at which the hops that were found join into an endless path. The energy to make the interstitial, its binding to other defects, and zero-point motion are left out.", "The supercell has 48 atoms and repeats every 9.2 Å, with the crystal's lattice held. The interstitial is neutral, since the crystal is a metal.", "The potential's own values, the hops' lengths and the size corrections come from structures that the learned potential PET-MAD relaxed and DFT didn't. The potential was trained on r²SCAN.", "Each energy has its own size correction, for the strain between the defect and its periodic copies, which the potential finds in a cell of 192 atoms.", "Fixed settings of the search for hops, unless a run says otherwise: BFGS relaxes the defect's forms to 0.015 eV/Å or for 150 steps, whichever comes first. A band starts with 5 to 9 images between its ends, and has springs of 1 eV/Å² and the improved tangent. FIRE moves it to 0.3 eV/Å or for 25 steps, and then, with its top image climbing and looser limits for the others, to 0.04 eV/Å or for 80 steps. A band that passes a resting place is split there. A top image that hasn't settled is then moved on its own, by BFGS. A hop is given up if its ends relax to other places, if over 0.12 eV/Å is left on its top image, or if an atom jumps over 2.2 Å between images. In a larger cell BFGS relaxes each form and saddle to 0.01 eV/Å or for 110 steps, with a saddle kept from moving along its band. Any band still running 120 minutes into the search is stopped, and so is any relaxation at 180 minutes.", "Fixed settings of DFT's correction of a hop: it takes up to 10 quasi-Newton steps, which start from the potential's force constants and move no atom over 0.2 Å. They end once the next is predicted to change the energy by under 0.02 eV, or 0.06 after the last that is allowed, and that change is added. A saddle whose first forces reach 0.15 eV/Å (rms) is also tested by a step off it."], "caution": "Some of these results are doubtful; see the notes after them.", "values": {"barrier_eV": 2.06, "path_crosses_the_crystal": "in all three directions", "hops_calculated_in_DFT": [{"between": "two like interstitial sites", "atoms_move_by_Å": [2.33, 2.27], "saddle_above_the_lowest_form_eV": 2.06}], "neighbours_of_the_atom_that_moves_farthest": {"at_the_limiting_saddle": "3 Co at 2.11 to 2.23 Å and 3 Si at 2.18 to 2.30 Å", "nearest_other_atom_there": "Si at 2.59 Å", "nearest_Co_there_had_they_not_moved": "2.00 to 2.32 Å"}, "size_correction_in_the_barrier_eV": 0.13, "by_the_learned_potential_alone": {"barrier_eV": 1.82, "energies_along_the_limiting_hop_without_size_correction_eV": [0.0, 0.28, 1.29, 1.69, 1.34, 0.36, 0.0], "limiting_hop_bows_by_Å": 0.1}}, "structure": {"cell": {"a": 5.315}, "sites": [["Co", "4a", 0, 0, 0], ["Si", "8c", 0.25, 0.25, 0.25]], "relaxed_in": "r²SCAN", "starting_structure": "a measured one from the Crystallography Open Database"}, "ground_state": {"method": "r²SCAN", "program": "dft", "energy_above_hull_meV_per_atom": 0, "magnetic_order": "none"}, "notes_on_the_results": {"notes": ["As the potential relaxes it, without DFT, the interstitial is at (0.00, 0.00, 0.50), with 8 Si at 2.42 to 2.46 Å and 6 Co at 2.53 to 2.62 Å.", "On the potential's interstitial and saddle, r²SCAN found forces of 0.15 eV/Å (rms). Relaxing them in r²SCAN moved atoms by up to 0.04 Å. That took 2 steps for the interstitial and 1 step for the saddle.", "In the supercell the potential has 1.69 eV for the saddle that limits its own easiest path, and on the same structures, with no atom moved, a second potential, PET-OMat, has 1.73 eV.", "The search follows a limited number of forms and hops, and can miss a lower path. Of 2 candidate hops, 1 was followed to a saddle."]}, "run_times": {"this_property": ["The learned potential PET-MAD, relaxations and nudged elastic bands for an interstitial's hops (49 atoms, at least 1 path, minima and saddles relaxed again with 193 atoms): 75 s on 16 vCPUs (Intel Xeon).", "The learned potential PET-MAD, finite-difference Hessian to precondition DFT's steps, 2 runs (49 atoms): 57 to 58 s each on 4 vCPUs (AMD EPYC).", "r²SCAN single point, 6 runs (49 atoms, 5×5×5 k-mesh): 67 s to 4.7 min each on 16 vCPUs, summing to 15 min.", "Together these used 4.5 vCPU-hours."]}}